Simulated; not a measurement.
{"material": "amorphous Si₆₂C₃₈ at 2.430 g/cm³", "family": "covalent amorphous films", "design": {"base": "C", "second": "Si", "second_percent": 62, "third": null, "third_percent": 0, "fourth": null, "fourth_percent": 0, "packing": 97}, "nominal_atomic_percent": {"C": 38.0, "Si": 62.0}, "method": "One cell of this glass, which learned potentials quenched from the melt and DFT then relaxed. One cell's values scatter about the glass's. Springs hindered gas molecules from forming while it was hot, and where there is Si they also hinder any O from bonding to C or H. The density is an input. So fast a quench leaves far more dangling bonds than a real film has, and the composition may really crystallise or unmix. VASP then calculated the cells in r²SCAN+rVV10 at one k-point, without spin. A cell counts as relaxed if no force is over 0.15 eV/Å. A learned potential proposes how the ions follow a strain or a field, and directions in which it slides are pinned. That can leave one cell's modulus a fifth too high. The moduli are Voigt's averages, an upper bound. Neighbours are counted within 0.4 Å of the sum of their covalent radii but not across four-membered rings, and their means are over the atoms other than hydrogen. The mean bond length averages each kind of bond's median, and leaves out bonds to hydrogen. The formation energy is from the elements' crystals and molecules, whose runs had their own cutoff and k-meshes, with no correction. The electrons' responses are plain r²SCAN's. The spectrum is of independent electrons on a finer mesh, with the empty bands raised by HSE06's shift. The index is at 633 nm, from ε∞ in a finite field, with that spectrum's dispersion. A defect's absorption can pull a cell's index below √ε∞.", "check_against_measurements": {"summary": "Against measurements on deposited films, at their measured densities, this method's mean error, and its root-mean-square error in a change, were: Young's modulus 15% high and 31% (9 cases, and 4 with no value); index 31% high and 76% (10 cases, and 7 with no value); dielectric constant κ 4% low and 23% (13 cases, and 1 with no value). Over amorphous materials of all sorts, they were 1% high and 2% for 50 bond lengths, and 1% high and 13% for 53 coordination numbers. The index did no better than predicting no change. No formation energy or thermal conductivity was compared.", "properties": {"Young's modulus": {"bar": "missed, with an error in a change of 31%, against a bar of 22% and 143% for predicting no change", "least_change_taken_as_resolved": "37%"}, "dielectric constant κ": {"bar": "missed, with an error in a change of 23%, against a bar of 15% and 40% for predicting no change", "least_change_taken_as_resolved": "27%"}, "mean bond length": {"bar": "missed, with an error in a change of 2.7% among films, against a bar of 2% and 22% for predicting no change", "least_change_taken_as_resolved": "4%"}, "mean coordination number": {"bar": "missed, with an error in a change of 13% (15% among films), against a bar of 10% and 69% for predicting no change", "least_change_taken_as_resolved": "17%"}}, "failed": {"refractive index": "an error in a change of 76%, against a bar of 3.5% and 18% for predicting no change"}}, "atoms_in_the_cell": {"C": 38, "Si": 62}, "density_g_per_cm3": 2.43, "youngs_modulus_gpa": 183.641, "mean_coordination": 3.84, "mean_bond_length_angstrom": 2.029, "formation_energy_ev_per_atom": 0.253, "pressure_gpa": -7.048, "bulk_modulus_gpa": 93.322, "shear_modulus_gpa": 78.343, "failures": [], "structure_from_the_learned_potential": {"cubic_cell_side_angstrom": 11.452, "positions_angstrom": {"C": [[3.294, 10.865, 0.889], [3.771, 2.425, 6.357], [6.569, 11.354, 6.055], [4.061, 6.979, 7.508], [4.196, 1.576, 10.444], [0.859, 9.928, 2.869], [9.27, 2.961, 8.876], [4.828, 6.603, 4.537], [11.096, 7.073, 3.149], [6.687, 3.752, 10.777], [1.859, 6.407, 9.484], [8.818, 1.321, 6.34], [6.501, 6.347, 9.14], [10.989, 9.345, 5.622], [4.719, 0.514, 3.847], [4.4, 9.329, 5.739], [5.826, 4.439, 6.514], [6.344, 3.169, 5.525], [3.598, 9.033, 3.032], [1.904, 7.944, 0.759], [1.971, 11.134, 5.237], [1.476, 0.504, 6.533], [11.161, 1.514, 4.268], [4.122, 11.223, 8.068], [4.372, 6.033, 0.004], [1.108, 5.131, 0.689], [4.068, 8.724, 10.04], [1.961, 7.715, 5.092], [2.535, 5.111, 6.531], [1.849, 9.148, 7.803], [4.088, 4.223, 9.021], [6.271, 1.985, 8.266], [8.257, 11.418, 3.463], [2.584, 5.919, 2.752], [6.233, 10.848, 10.367], [6.475, 9.296, 3.529], [4.368, 3.661, 3.461], [6.308, 9.029, 7.889]], "Si": [[9.558, 7.788, 2.292], [2.516, 4.172, 3.506], [8.583, 3.181, 2.412], [9.201, 9.228, 5.768], [8.005, 7.41, 9.975], [2.969, 1.169, 7.473], [3.007, 10.046, 9.079], [8.135, 0.974, 1.917], [5.232, 7.772, 8.71], [4.857, 9.887, 11.433], [3.02, 5.595, 8.287], [7.584, 2.585, 9.511], [5.448, 5.076, 10.145], [0.904, 10.168, 6.511], [4.953, 3.28, 7.649], [4.763, 2.322, 4.741], [9.072, 4.808, 5.916], [9.802, 2.717, 7.118], [5.263, 0.657, 9.243], [10.325, 3.559, 10.215], [2.251, 9.446, 1.738], [8.036, 6.631, 0.779], [4.407, 5.741, 6.127], [3.05, 8.322, 6.541], [10.928, 5.549, 4.473], [8.334, 4.279, 0.295], [1.159, 0.131, 3.604], [6.405, 11.116, 4.174], [0.42, 2.005, 6.019], [1.098, 6.649, 1.815], [10.831, 3.194, 3.256], [2.253, 3.464, 5.803], [6.975, 1.675, 6.535], [5.645, 6.575, 1.385], [7.369, 9.771, 9.205], [5.308, 10.312, 6.956], [0.849, 7.53, 8.268], [1.045, 3.445, 1.56], [7.151, 5.703, 7.316], [1.164, 6.324, 6.044], [5.571, 2.378, 0.127], [5.263, 8.823, 2.132], [2.966, 7.376, 10.827], [3.062, 5.118, 1.042], [2.704, 0.33, 10.848], [8.363, 9.451, 3.532], [4.029, 2.967, 1.764], [7.296, 7.965, 6.613], [5.516, 5.249, 3.396], [10.395, 7.205, 9.683], [9.446, 0.833, 4.659], [7.433, 4.119, 4.312], [8.264, 10.993, 6.987], [0.412, 5.517, 10.43], [7.253, 0.719, 11.252], [3.244, 7.31, 3.789], [3.007, 2.703, 9.539], [3.608, 10.432, 4.488], [5.723, 8.224, 4.928], [1.072, 2.221, 10.947], [0.455, 8.635, 4.151], [3.415, 0.718, 2.33]]}}, "structure_relaxed_by_dft": {"cubic_cell_side_angstrom": 11.452, "positions_angstrom": {"C": [[3.32, 10.879, 0.872], [3.777, 2.437, 6.359], [6.536, 11.341, 6.063], [4.042, 6.997, 7.51], [4.224, 1.59, 10.446], [0.827, 10.017, 2.788], [9.28, 2.944, 8.865], [4.786, 6.614, 4.539], [11.099, 7.11, 3.153], [6.697, 3.762, 10.778], [1.867, 6.42, 9.49], [8.892, 1.162, 6.366], [6.494, 6.367, 9.152], [10.844, 9.778, 5.442], [4.74, 0.512, 3.841], [4.38, 9.316, 5.744], [5.839, 4.451, 6.502], [6.369, 3.139, 5.519], [3.562, 9.048, 3.024], [1.876, 7.967, 0.74], [1.995, 11.139, 5.201], [1.502, 0.548, 6.53], [11.223, 1.502, 4.25], [4.125, 11.224, 8.074], [4.359, 6.051, 0.007], [1.111, 5.123, 0.701], [4.053, 8.738, 10.028], [1.881, 7.768, 5.084], [2.546, 5.135, 6.516], [1.808, 9.165, 7.77], [4.122, 4.243, 9.006], [6.297, 1.973, 8.243], [8.372, 11.302, 3.504], [2.573, 5.931, 2.745], [6.246, 10.843, 10.382], [6.433, 9.266, 3.537], [4.357, 3.67, 3.472], [6.29, 9.025, 7.884]], "Si": [[9.55, 7.775, 2.296], [2.502, 4.176, 3.514], [8.557, 3.147, 2.422], [9.104, 9.162, 5.785], [7.976, 7.432, 9.992], [2.99, 1.173, 7.468], [2.981, 10.064, 9.068], [8.132, 0.897, 1.999], [5.204, 7.794, 8.713], [4.85, 9.891, 11.424], [3.028, 5.604, 8.283], [7.578, 2.604, 9.489], [5.457, 5.09, 10.155], [0.905, 10.266, 6.478], [4.978, 3.286, 7.626], [4.774, 2.312, 4.751], [9.06, 4.75, 5.923], [9.831, 2.616, 7.114], [5.28, 0.658, 9.238], [10.316, 3.558, 10.225], [2.249, 9.486, 1.705], [7.994, 6.603, 0.779], [4.404, 5.751, 6.129], [3.019, 8.335, 6.535], [10.9, 5.513, 4.48], [8.332, 4.267, 0.315], [1.198, 0.213, 3.582], [6.421, 11.091, 4.189], [0.459, 2.04, 6.007], [1.098, 6.656, 1.81], [10.802, 3.146, 3.246], [2.271, 3.483, 5.793], [7.035, 1.64, 6.502], [5.614, 6.581, 1.405], [7.355, 9.769, 9.205], [5.282, 10.311, 6.954], [0.844, 7.53, 8.263], [1.02, 3.452, 1.616], [7.151, 5.682, 7.33], [1.154, 6.323, 6.023], [5.599, 2.38, 0.143], [5.232, 8.832, 2.129], [2.985, 7.378, 10.825], [3.085, 5.096, 1.05], [2.718, 0.366, 10.843], [8.305, 9.378, 3.548], [4.064, 2.979, 1.751], [7.275, 7.919, 6.636], [5.484, 5.252, 3.404], [10.406, 7.188, 9.757], [9.738, 0.392, 4.796], [7.415, 4.123, 4.303], [8.194, 10.922, 7.017], [0.454, 5.519, 10.446], [7.261, 0.705, 11.302], [3.199, 7.33, 3.788], [3.051, 2.74, 9.55], [3.622, 10.432, 4.49], [5.701, 8.206, 4.946], [1.108, 2.277, 10.957], [0.416, 8.751, 4.092], [3.447, 0.739, 2.313]]}}, "run_times": ["melt and quenches on learned NEPs in LAMMPS, and an anneal on PET-MAD-S 1.6, 6 runs (100 atoms): 4,095 to 4,164 s each on 4 vCPUs (AMD EPYC).", "r²SCAN+rVV10 relaxation in VASP, 6 runs (100 atoms): 285 to 917 s each on 16 vCPUs (AMD EPYC, Intel Xeon).", "r²SCAN response to a field in VASP, with no result, 3 runs: 55 to 70 s each on 16 vCPUs (AMD EPYC, Intel Xeon).", "r²SCAN+rVV10 elastic constants in VASP, 6 runs (100 atoms): 665 to 1,048 s each on 16 vCPUs (AMD EPYC, Intel Xeon).", "HSE06 levels in VASP, 4 runs (100 atoms): 97 to 497 s each on 16 vCPUs (AMD EPYC, Intel Xeon).", "r²SCAN optical spectrum in VASP, 4 runs (100 atoms): 431 to 607 s each on 16 vCPUs (AMD EPYC, Intel Xeon).", "r²SCAN response to a field in VASP (100 atoms): 1,439 s on 16 vCPUs (AMD EPYC).", "a step, with no result: 12,551 s on 16 vCPUs (AMD EPYC)."]}